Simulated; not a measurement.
{"formula": "In2Si2O7", "space_group": "C2/m", "property": "point defect", "of": {"defect": "P on Si's site"}, "method": {"name": "DD-RSH-CAM supercell at one k-point, with the atoms held where r²SCAN left them after a search in PBEsol, and corrected for its size", "program": "VASP 6.6.1, with our DFT code for the band gap and the permittivities, and pydefect 0.10.1 for the correction", "known_error": "Seventeen donors' levels were 0.19 eV from measured ones on average, but the six deeper than 0.1 eV were 0.4 off and the worst 1.7."}, "notes": ["Charges from +1 to −1 were calculated, in a supercell of 88 atoms whose images lie 10.3 Å apart. There, at one mean-value k-point, away from Γ, VASP relaxed ten defect structures with PBEsol, and then, with r²SCAN, the best at each charge that the defect held. A relaxation stops, often at its first step in the second functional, once it is predicted to gain under 4 meV more in the first or 8 meV in the second, and that gain is counted. One that runs out of steps may have up to 50 meV left. The size correction (after Kumagai and Oba) uses a static permittivity of 7.6 to 10.3 by axis.", "Only the nearest neighbours are listed, so longer bonds may be left out.", "The remaining notes are on the crystal's structure and ground state.", "The gap in r²SCAN is typically 20 to 30% too narrow, by our tests."], "caution": "Some of these results are doubtful; see the notes after them.", "values": {"host_band_gap_eV": 6.52, "stable_charges": [1, 0], "transition_levels": [{"charges": "+1/0", "above_valence_band_eV": 6.45, "below_conduction_band_eV": 0.07, "kind": "shallow donor"}]}, "structure": {"cell": {"a": 6.65, "b": 8.634, "c": 4.711, "beta": 102.82}, "sites": [["In", "4g", 0, 0.3078, 0], ["Si", "4i", 0.2201, 0, 0.4101], ["O", "2c", 0, 0, 0.5], ["O", "4i", 0.3897, 0, 0.7171], ["O", "8j", 0.2348, 0.1557, 0.2186]], "relaxed_in": "r²SCAN", "starting_structure": "a measured one from the Crystallography Open Database"}, "ground_state": {"method": "r²SCAN", "program": "our DFT code", "energy_above_hull_meV_per_atom": 0, "magnetic_order": "none"}, "notes_on_the_results": {"notes": ["VASP then ran DD-RSH-CAM on three of the defect's structures and on the perfect cell, with the atoms held. Those are the states that were stable in r²SCAN or might become so, and the hybrid hasn't tested any other charge. The valence-band top is the perfect cell's highest level, moved by r²SCAN's step from its k-point to the true top, and the gap of 6.5 eV is DD-RSH-CAM's by our DFT code. DD-RSH-CAM's share of exact exchange falls from 100% at short range to 31% at long range, which is the inverse of the crystal's electronic permittivity, and is half way between at 0.3 Å.", "As the Fermi level rises through the gap, the defect's charge goes from +1 to 0. (+1/0) is shallow: no deeper state of its electron was found, and a hydrogen-like model with a calculated band mass of 0.38 free-electron masses binds it by roughly 0.07 eV. No negative state was found to be stable in the gap.", "Counting from the valence-band top, the study from r²SCAN's energies, in HSE06's gap of 4.7 eV, has (+1/0) shallow, about 0.07 eV from the conduction-band bottom by a hydrogen-like model.", "At a charge of +1, it has 4 O at 1.54 Å, where Si had 4 O at 1.63 Å.", "In DD-RSH-CAM some of the charge is in a band at a charge of 0, so that state is left out.", "These further numbers aren't settled. A state at a charge of 0 isn't counted, since some of the charge is in a band. If it is counted, then by DD-RSH-CAM's own states, at +1, 0 and −1, (+1/0) lies 0.06 eV below the conduction-band bottom. The energy of so spread an electron depends on the cell. At its one k-point, the perfect crystal's lowest empty level lies 0.68 eV above the conduction-band bottom, and the electron gains up to 0.54 eV by exchange with itself.", "A shallow level's depth isn't the hybrid's own, since the model takes its mass and permittivity from the study in r²SCAN. In our tests on nine oxides of Zn, Cd or main-group metals, DD-RSH-CAM's gap was always wider than the measured one, by 0.7 eV on average. So this gap may be too wide, and levels may lie nearer one edge or both than is given."]}, "run_times": {"this_property": ["Our DFT code, r²SCAN DFPT permittivity and Born charges with their ground state (11 atoms, 80 k-points, further k-points of its own for the field's response): 10 s on 16 vCPUs (Intel Xeon).", "Our DFT code, RPA@r²SCAN dielectric matrix at one q-point with its ground state (11 atoms, 5 k-points, 1,184 empty bands, 150 eV screening cutoff): 10 s on 16 vCPUs (AMD EPYC).", "Our DFT code, DD-RSH-CAM single point (11 atoms, 48 k-points): 20 s on 16 vCPUs (Intel Xeon).", "Our DFT code, DD-RSH-CAM's screened stand-in single point with band energies (11 atoms, 48 k-points, bands at 3 k-points): 42 s on 16 vCPUs (AMD EPYC).", "Our DFT code, r²SCAN single point (11 atoms, 80 k-points): 7 s on 4 vCPUs (AMD EPYC).", "Our DFT code, HSE06 single point with band energies (11 atoms, 48 k-points, bands at 3 k-points): 27 s on 16 vCPUs (AMD EPYC).", "Our DFT code, r²SCAN single point with band energies (11 atoms, 144 k-points, bands at 4 k-points): 11 s on 4 vCPUs (AMD EPYC).", "Our DFT code, r²SCAN DFPT Γ-point phonons, permittivity and Born charges with their ground state (11 atoms, 80 k-points, further k-points of its own for the field's response): 21 s on 16 vCPUs (AMD EPYC).", "pydefect, finite-size charge corrections, 14 runs: 2 to 3 s each on 4 vCPUs (AMD EPYC), summing to 31 s.", "Its runs, timed or not, include those on the perfect crystal, and the semilocal search for the defect's structures."]}}